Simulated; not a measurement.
{"formula": "Ni7Al", "space_group": "Fm-3m", "property": "magnetic ground state among collinear orders", "method": {"name": "r²SCAN", "program": "dft", "known_error": "On metals of V to Ni other than oxides and halides in our tests, it told rightly whether a magnet has a net moment or is an antiferromagnet in 82 of 96, made strong magnets' net moments 14% too large on average, and gave moments to 13 of 22 that have no magnetic order. Its competing phases and elements may have used one too. Put on one zero, their energies agreed within 0.13 meV per atom in nine of ten, but about one magnetic run in fifty ended in another state."}, "notes": ["The moments are spins alone, and a site's is that within a sphere whose radius is about 0.4 of its atom's shortest bond.", "A label such as Ni1 counts that element's sites, in the structure's order.", "Moments that are too large can reverse the polarisation's sign, as they do in iron.", "In our tests r²SCAN made most magnetic metals' net moments too large, a few by over half. A weak moment can be several times too large, and even a large one may not be real."], "caution": "Some of these results are doubtful; see the notes after them.", "values": {"magnetic_order": "ferromagnetic", "kind_of_order_is_decided_in_this_method": true, "net_moment_μB_per_formula_unit": 3.98, "magnetisation_T": 0.54, "site_moments_μB": {"Ni1": 0.89, "Ni2": 0.59, "Al": -0.04}, "spin_polarisation_at_fermi_level_percent": -64, "list_of_orders": [{"order": "parallel spins", "energy_meV_per_magnetic_atom": 0}, {"order": "spins opposed in 1/4 of the Ni1–Ni2 pairs at 2.48 Å and half of the Ni2–Ni2 pairs at 3.50 Å (0.2 to 0.6 μB on Ni)", "energy_meV_per_magnetic_atom": 36}, {"order": "spins opposed in 1/3 of the Ni1–Ni2 pairs at 2.48 Å and 1/3 of the Ni2–Ni2 pairs at 3.50 Å (0.3 μB on Ni)", "energy_meV_per_magnetic_atom": 48}]}, "structure": {"cell": {"a": 7.008}, "sites": [["Ni", "4a", 0, 0, 0], ["Ni", "24d", 0, 0.25, 0.25], ["Al", "4b", 0.5, 0.5, 0.5]], "relaxed_in": "r²SCAN", "starting_structure": "a calculated one from the Alexandria database"}, "ground_state": {"method": "r²SCAN", "program": "dft", "energy_above_hull_meV_per_atom": 23}, "notes_on_the_results": {"notes": ["By their coarse meshes of k-points, the list's energies can be several meV off.", "The polarisation is averaged over about 0.1 eV, and is negative since it favours the minority spin.", "Another structure of this formula, one from Alexandria in space group I4/mmm, lies 6 meV per atom below the crystal.", "This is the lowest state found from 11 collinear starts. The list's distances and energies, per Ni, are from rougher runs with fewer k-points, on the structure relaxed from parallel spins. With the two compared states relaxed and with the full k-points, the best other state lies 37 meV per Ni higher. The list leaves out further states, from +48 up."]}}